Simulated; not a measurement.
{"material": "Hf₂Ga on GaAs(001)", "family": "metallic compounds on III–V and II–VI semiconductors", "design": {"semiconductor": "GaAs", "face": "(001)", "contact": "Hf2Ga"}, "name": "Hf₂Ga on GaAs(001)", "semiconductor": "GaAs", "semiconductor_face": "(001)", "contact": "Hf2Ga", "contact_structure": "relaxed from COD 1524524", "contact_space_group": "I4/mcm", "spin": "none, so any magnetic order is left out", "terminating_element": null, "segregated_element": null, "method": "Periodic cells of alternating semiconductor and contact, each with two interfaces and its own orientation of the contact, which takes the strain. The learned potential PET-MAD chose each cell's endings and arrangement. Our DFT code then relaxed all but the semiconductor's middle in r²SCAN (PAW, 480 eV). A barrier joins r²SCAN's Fermi level to the bulk's HSE06 band edges through the electrostatic potential in that middle, with spin–orbit coupling in the valence edge. It and the interface energy are means of the cell's two interfaces. The interface energy is against the bulk semiconductor and the strained contact, whose strain energy is the learned potential's, at the chemical potentials given, which are in the middle of any range that is left free, and against the pure element for any added atoms. That with no reservoir has each cell at the potentials that favour it least, of those that the two crystals allow. A relaxation has settled once its forces are under 0.12 eV/Å and the next step promises under 0.03 eV, or once they are under 0.35 eV/Å and two steps have gained under 0.03 eV.", "check_against_measurements": {"summary": "This method failed its comparison with measurements on such contacts. Against 47 published barriers of cleanly laid contacts on III–V crystals, nearly all pure metals and two on an antimony-covered face, it was 0.30 eV off (root mean square), and 0.19 eV too low on average. The difference between two contacts on one crystal was 0.22 eV off, which is worse than the 0.17 eV of predicting none, though the difference between two semiconductors under one metal did beat that. These compounds, the ordered alloys and interface energies are unchecked. So these values are this method's, and aren't known to be a real contact's.", "properties": {}}, "notes": ["arsenic's chemical potential is against its layers as r²SCAN relaxed them, which lie much further apart than in grey arsenic", "every interface is clean and at 0 K; the search lets the outer 3 to 4 Å of each crystal mix, which for a reactive metal can take up most or all of the contact, as that may be only 11 Å thick", "the search is short and can miss the lowest arrangement, and the barriers have no image lowering or band bending", "the k-mesh is shifted to leave out the zone's centre, so states at a band's very edge aren't sampled; a negative barrier means that the Fermi level lies in the band, and its size is rough", "VASP supplied the band edges' small steps from the k-mesh to the true extrema, and the spin–orbit shift"], "caution": "Some of these results are doubtful; see the notes after them.", "electron_barrier_eV": 0.58, "hole_barrier_eV": 0.64, "hse06_band_gap_eV": 1.23, "interface_energy_J_per_m2": 0.13, "interface_energy_with_no_reservoir_J_per_m2": 0.6, "values_are": "means over the cells", "cells_without_a_result": 0, "barrier_standard_error_eV": 0.1, "barrier_standard_error_is": "from the 0.14 eV by which such a contact's cells usually scatter", "chemical_potentials_against_the_elements_eV": {"Ga": -0.45, "As": -0.45, "Hf": -0.47}, "cells": [{"contact_face": "(110)", "contact_strains_percent": [5.7, 1.9], "area_angstrom2": 80.4, "formula": "As47Ga58Hf42", "electron_barrier_eV": 0.65, "hole_barrier_eV": 0.58, "interface_energy_J_per_m2": 0.11, "rough_electron_barriers_at_the_semiconductors_upper_and_lower_faces_from_the_field_in_its_middle_eV": [0.71, 0.59], "k_mesh": [6, 2, 1], "largest_force_eV_per_angstrom": 0.06, "relaxation_settled": true, "thickest_mixed_layer_angstrom": 2.4, "contact_atoms": 60, "contact_atoms_over_3.6_angstrom_from_the_semiconductors": 31, "structure_from_the_learned_potential": {"lattice_angstrom": [[4.01, 4.01, 0.0], [-12.029, 8.019, 0.0], [-6.602, 2.354, 39.604]], "species": ["Hf", "Hf", "Hf", "Ga", "Ga", "Ga", "Ga", "Ga", "Ga", "Hf", "Hf", "Hf", "As", "As", "Hf", "Hf", "Hf", "Hf", "Hf", "As", "As", "As", "Hf", "Ga", "Ga", "Ga", "Ga", "Ga", "As", "As", "As", "As", "As", "Ga", "Ga", "Ga", "Ga", "Ga", "As", "As", "As", "As", "As", "Ga", "Ga", "Ga", "Ga", "Ga", "As", "As", "As", "As", "As", "Ga", "Ga", "Ga", "Ga", "Ga", "As", "As", "As", "As", "As", "Ga", "Ga", "Ga", "Ga", "Ga", "As", "As", "As", "As", "As", "Ga", "Ga", "Ga", "Ga", "Ga", "As", "As", "As", "As", "As", "Ga", "Ga", "Ga", "Ga", "Ga", "As", "As", "As", "As", "As", "Ga", "Ga", "Ga", "Ga", "Ga", "As", "As", "Hf", "As", "As", "As", "Hf", "Hf", "Hf", "Hf", "Hf", "As", "As", "Hf", "Hf", "Hf", "Ga", "Ga", "Ga", "Ga", "Ga", "Ga", "Hf", "Hf", "Hf", "Hf", "Hf", "Hf", "Hf", "Hf", "Hf", "Hf", "Hf", "Hf", "Ga", "Ga", "Ga", "Ga", "Ga", "Ga", "Hf", "Hf", "Hf", "Hf", "Hf", "Hf", "Hf", "Hf", "Hf"], "cartesian_positions_angstrom": [[-3.048, 7.446, -16.028], [-1.916, 2.031, -15.678], [-8.542, 8.772, -15.732], [-5.089, 5.523, -15.181], [-6.537, 10.749, -15.082], [-7.758, 6.155, -15.053], [2.772, 3.335, -14.767], [-2.581, 4.773, -14.803], [0.088, 4.05, -14.716], [-5.682, 8.15, -14.503], [-0.5, 6.787, -14.086], [0.603, 1.372, -13.992], [-2.715, 8.16, -13.419], [-9.763, 7.84, -12.813], [-7.912, 9.875, -12.722], [-4.255, 6.094, -12.515], [1.846, 4.138, -12.313], [-1.825, 3.872, -12.324], [-7.933, 6.128, -12.125], [-6.043, 8.146, -11.885], [0.116, 5.867, -11.512], [-0.074, 2.038, -11.438], [-5.602, 3.694, -11.043], [-9.677, 9.981, -10.341], [-3.196, 5.536, -10.195], [-6.164, 6.136, -9.876], [-5.32, 9.981, -9.797], [-1.974, 1.967, -9.753], [-9.988, 8.081, -8.67], [2.019, 3.86, -8.6], [-2.095, 4.051, -8.54], [-2.048, 7.858, -8.463], [-5.982, 8.068, -8.395], [-11.985, 8.054, -7.178], [0.008, 4.023, -7.155], [-8.066, 8.089, -7.102], [-4.059, 3.949, -7.046], [-4.012, 7.987, -6.998], [-0.01, 2.018, -5.722], [-8.016, 6.045, -5.68], [-8.017, 10.081, -5.692], [0.001, 5.968, -5.663], [-4.006, 5.964, -5.645], [-6.015, 10.024, -4.253], [-2.005, 6.015, -4.253], [-6.015, 6.015, -4.253], [2.005, 2.005, -4.253], [-2.005, 2.005, -4.253], [-10.024, 8.019, -2.835], [-6.015, 4.01, -2.835], [-6.015, 8.019, -2.835], [2.005, 4.01, -2.835], [-2.005, 4.01, -2.835], [-4.01, 8.019, -1.418], [0.0, 4.01, -1.418], [-4.01, 4.01, -1.418], [-8.019, 8.019, -1.418], [0.0, 0.0, -1.418], [-8.019, 6.015, 0.0], [0.0, 6.015, 0.0], [-4.01, 6.015, 0.0], [-8.019, 10.024, 0.0], [0.0, 2.005, 0.0], [-2.005, 6.015, 1.418], [2.005, 2.005, 1.418], [-2.005, 2.005, 1.418], [-6.015, 6.015, 1.418], [-6.015, 10.024, 1.418], [-2.005, 8.019, 2.835], [2.005, 4.01, 2.835], [-2.005, 4.01, 2.835], [-6.015, 8.019, 2.835], [-10.024, 8.019, 2.835], [0.0, 4.01, 4.253], [-8.019, 8.019, 4.253], [0.0, 0.0, 4.253], [-4.01, 4.01, 4.253], [-4.01, 8.019, 4.253], [0.005, 6.002, 5.67], [-7.969, 10.039, 5.678], [-0.029, 2.007, 5.651], [-4.012, 6.005, 5.672], [-8.04, 6.014, 5.722], [2.012, 2.12, 6.983], [-2.002, 5.901, 7.071], [-6.004, 6.05, 7.101], [-2.015, 1.967, 7.11], [-6.022, 10.066, 7.218], [-5.922, 3.948, 8.404], [-10.131, 8.227, 8.45], [1.908, 3.997, 8.541], [-1.929, 3.923, 8.576], [-6.138, 7.987, 8.654], [-3.907, 7.875, 9.684], [-3.981, 3.836, 9.875], [-0.111, 0.312, 9.947], [0.014, 3.859, 10.187], [-8.594, 8.314, 10.336], [-6.719, 10.412, 10.949], [-4.086, 5.906, 11.099], [-6.082, 7.842, 11.603], [-0.392, 6.433, 11.844], [-7.655, 5.072, 11.97], [1.893, 1.858, 12.084], [3.86, 3.87, 12.718], [-9.044, 7.211, 12.843], [0.242, 3.946, 12.932], [-2.57, 6.442, 13.233], [-5.414, 5.198, 13.314], [-1.575, 1.93, 13.284], [-7.138, 9.212, 13.787], [-3.379, 3.21, 14.538], [-4.593, 8.432, 14.637], [-9.691, 9.718, 14.74], [-1.165, 5.081, 15.294], [-6.564, 6.437, 15.492], [1.482, 4.301, 15.434], [-7.683, 11.782, 15.465], [-3.899, 5.777, 15.556], [-9.098, 7.059, 15.606], [-0.586, 2.385, 16.137], [-1.918, 7.747, 16.241], [-7.1, 9.072, 16.555], [0.412, 5.702, 17.661], [-10.209, 8.364, 17.782], [-4.971, 7.008, 17.822], [2.734, 3.195, 17.732], [-8.022, 5.805, 17.842], [-2.614, 4.499, 17.724], [-0.442, 2.436, 19.156], [-7.066, 9.072, 19.383], [-1.829, 7.739, 19.245], [1.551, 4.472, 19.945], [-9.084, 7.094, 20.095], [-3.818, 5.72, 20.058], [-1.118, 5.109, 20.06], [-7.764, 11.761, 20.05], [-6.455, 6.374, 20.161], [-3.118, 3.101, 20.866], [-9.833, 9.793, 20.72], [-4.457, 8.398, 20.965], [-2.363, 6.336, 22.398], [-0.889, 1.037, 22.231], [-7.514, 7.651, 22.465], [0.095, 3.855, 22.277], [-6.598, 10.458, 22.354], [-5.377, 5.131, 22.461]]}, "structure_relaxed_in_r2scan": {"lattice_angstrom": [[4.01, 4.01, 0.0], [-12.029, 8.019, 0.0], [-6.55, 2.348, 39.555]], "species": ["Hf", "Hf", "Hf", "Ga", "Ga", "Ga", "Ga", "Ga", "Ga", "Hf", "Hf", "Hf", "As", "As", "Hf", "Hf", "Hf", "Hf", "Hf", "As", "As", "As", "Hf", "Ga", "Ga", "Ga", "Ga", "Ga", "As", "As", "As", "As", "As", "Ga", "Ga", "Ga", "Ga", "Ga", "As", "As", "As", "As", "As", "Ga", "Ga", "Ga", "Ga", "Ga", "As", "As", "As", "As", "As", "Ga", "Ga", "Ga", "Ga", "Ga", "As", "As", "As", "As", "As", "Ga", "Ga", "Ga", "Ga", "Ga", "As", "As", "As", "As", "As", "Ga", "Ga", "Ga", "Ga", "Ga", "As", "As", "As", "As", "As", "Ga", "Ga", "Ga", "Ga", "Ga", "As", "As", "As", "As", "As", "Ga", "Ga", "Ga", "Ga", "Ga", "As", "As", "Hf", "As", "As", "As", "Hf", "Hf", "Hf", "Hf", "Hf", "As", "As", "Hf", "Hf", "Hf", "Ga", "Ga", "Ga", "Ga", "Ga", "Ga", "Hf", "Hf", "Hf", "Hf", "Hf", "Hf", "Hf", "Hf", "Hf", "Hf", "Hf", "Hf", "Ga", "Ga", "Ga", "Ga", "Ga", "Ga", "Hf", "Hf", "Hf", "Hf", "Hf", "Hf", "Hf", "Hf", "Hf"], "cartesian_positions_angstrom": [[-3.087, 7.407, -15.978], [-1.957, 2.038, -15.588], [-8.586, 8.739, -15.701], [-5.144, 5.475, -15.149], [-6.619, 10.722, -15.073], [-7.826, 6.124, -15.061], [2.786, 3.32, -14.769], [-2.643, 4.771, -14.804], [0.047, 4.071, -14.684], [-5.706, 8.113, -14.55], [-0.555, 6.77, -14.052], [0.586, 1.41, -14.009], [-2.81, 8.175, -13.389], [-9.782, 7.847, -12.813], [-7.924, 9.84, -12.69], [-4.271, 6.066, -12.525], [1.808, 4.281, -12.414], [-1.798, 3.804, -12.38], [-7.958, 6.154, -12.075], [-6.034, 8.127, -11.93], [0.082, 5.899, -11.468], [-0.024, 2.074, -11.412], [-5.677, 3.685, -11.05], [-9.641, 10.029, -10.302], [-3.211, 5.468, -10.22], [-6.048, 6.128, -9.87], [-5.328, 9.988, -9.756], [-1.952, 1.982, -9.776], [-9.983, 8.099, -8.643], [2.03, 3.891, -8.592], [-2.109, 4.045, -8.522], [-2.046, 7.893, -8.44], [-5.986, 8.052, -8.386], [-11.983, 8.051, -7.161], [0.006, 4.032, -7.153], [-8.061, 8.078, -7.086], [-4.064, 3.947, -7.036], [-4.01, 7.993, -6.995], [-0.009, 2.022, -5.712], [-8.02, 6.045, -5.664], [-8.014, 10.074, -5.679], [-0.001, 5.971, -5.65], [-4.004, 5.972, -5.638], [-6.015, 10.024, -4.253], [-2.005, 6.015, -4.253], [-6.015, 6.015, -4.253], [2.005, 2.005, -4.253], [-2.005, 2.005, -4.253], [-10.024, 8.019, -2.835], [-6.015, 4.01, -2.835], [-6.015, 8.019, -2.835], [2.005, 4.01, -2.835], [-2.005, 4.01, -2.835], [-4.01, 8.019, -1.418], [0.0, 4.01, -1.418], [-4.01, 4.01, -1.418], [-8.019, 8.019, -1.418], [0.0, 0.0, -1.418], [-8.019, 6.015, 0.0], [0.0, 6.015, 0.0], [-4.01, 6.015, 0.0], [-8.019, 10.024, 0.0], [0.0, 2.005, 0.0], [-2.005, 6.015, 1.418], [2.005, 2.005, 1.418], [-2.005, 2.005, 1.418], [-6.015, 6.015, 1.418], [-6.015, 10.024, 1.418], [-2.005, 8.019, 2.835], [2.005, 4.01, 2.835], [-2.005, 4.01, 2.835], [-6.015, 8.019, 2.835], [-10.024, 8.019, 2.835], [0.0, 4.01, 4.253], [-8.019, 8.019, 4.253], [0.0, 0.0, 4.253], [-4.01, 4.01, 4.253], [-4.01, 8.019, 4.253], [-0.003, 6.009, 5.655], [-7.957, 10.041, 5.668], [-0.022, 2.004, 5.636], [-4.01, 6.008, 5.666], [-8.03, 6.018, 5.72], [2.021, 2.096, 6.968], [-2.004, 5.906, 7.063], [-5.989, 6.065, 7.109], [-2.019, 1.969, 7.072], [-6.01, 10.055, 7.218], [-5.924, 3.954, 8.394], [-10.1, 8.21, 8.434], [1.891, 3.991, 8.484], [-1.915, 3.922, 8.541], [-6.099, 8.005, 8.665], [-3.867, 7.901, 9.736], [-3.968, 3.882, 9.837], [-0.116, 0.347, 9.838], [0.022, 3.81, 10.16], [-8.722, 8.339, 10.439], [-6.964, 10.334, 10.967], [-4.085, 5.907, 11.111], [-6.153, 7.763, 11.534], [-0.41, 6.541, 11.863], [-7.711, 5.138, 11.988], [1.902, 1.842, 12.222], [3.682, 3.967, 12.615], [-9.321, 7.103, 12.844], [0.122, 3.927, 12.93], [-2.528, 6.339, 13.281], [-5.43, 5.109, 13.296], [-1.757, 1.989, 13.099], [-7.119, 8.498, 13.884], [-3.364, 3.21, 14.634], [-4.526, 8.386, 14.637], [-9.714, 9.672, 14.865], [-1.128, 5.027, 15.314], [-6.543, 6.37, 15.579], [1.497, 4.316, 15.383], [-7.676, 11.71, 15.314], [-3.965, 5.774, 15.551], [-9.124, 6.951, 15.603], [-0.55, 2.362, 16.166], [-1.934, 7.692, 16.258], [-7.119, 9.045, 16.528], [0.446, 5.684, 17.647], [-10.204, 8.343, 17.751], [-4.944, 7.015, 17.845], [2.743, 3.193, 17.694], [-8.01, 5.824, 17.869], [-2.631, 4.511, 17.715], [-0.441, 2.393, 19.145], [-7.075, 9.057, 19.336], [-1.806, 7.735, 19.231], [1.545, 4.439, 19.934], [-9.106, 7.084, 20.113], [-3.808, 5.719, 20.07], [-1.119, 5.085, 20.018], [-7.752, 11.744, 20.024], [-6.445, 6.373, 20.165], [-3.137, 3.065, 20.855], [-9.819, 9.781, 20.727], [-4.458, 8.402, 20.992], [-2.28, 6.358, 22.35], [-0.899, 1.018, 22.214], [-7.546, 7.605, 22.455], [0.069, 3.857, 22.25], [-6.629, 10.424, 22.334], [-5.345, 5.163, 22.467]]}}, {"contact_face": "(100)", "contact_strains_percent": [6.1, 0.5], "area_angstrom2": 112.5, "formula": "As64Ga74Hf51", "electron_barrier_eV": 0.51, "hole_barrier_eV": 0.71, "interface_energy_J_per_m2": 0.15, "k_mesh": [4, 2, 1], "largest_force_eV_per_angstrom": 0.086, "relaxation_settled": true, "thickest_mixed_layer_angstrom": 1.2, "contact_atoms": 69, "contact_atoms_over_3.6_angstrom_from_the_semiconductors": 41, "structure_from_the_learned_potential": {"lattice_angstrom": [[4.01, 8.019, 0.0], [-12.029, 4.01, 0.0], [4.751, -1.514, 36.666]], "species": ["Hf", "Hf", "Hf", "Hf", "Hf", "Hf", "Ga", "Ga", "Ga", "Ga", "Ga", "Ga", "Hf", "Hf", "Hf", "Hf", "Hf", "Hf", "Hf", "Hf", "Hf", "Hf", "Hf", "Hf", "As", "As", "As", "As", "As", "As", "As", "As", "Hf", "Ga", "Ga", "Ga", "Ga", "Ga", "Ga", "Ga", "As", "As", "As", "As", "As", "As", "As", "Ga", "Ga", "Ga", "Ga", "Ga", "Ga", "Ga", "As", "As", "As", "As", "As", "As", "As", "Ga", "Ga", "Ga", "Ga", "Ga", "Ga", "Ga", "As", "As", "As", "As", "As", "As", "As", "Ga", "Ga", "Ga", "Ga", "Ga", "Ga", "Ga", "As", "As", "As", "As", "As", "As", "As", "Ga", "Ga", "Ga", "Ga", "Ga", "Ga", "Ga", "As", "As", "As", "As", "As", "As", "As", "Ga", "Ga", "Ga", "Ga", "Ga", "Ga", "Ga", "As", "As", "As", "As", "As", "As", "As", "Ga", "Ga", "Ga", "Ga", "Ga", "Ga", "Ga", "As", "As", "As", "As", "As", "As", "As", "Ga", "Ga", "Ga", "Ga", "Ga", "Ga", "Hf", "Hf", "As", "As", "Ga", "As", "As", "As", "As", "As", "Hf", "Hf", "Hf", "Hf", "Hf", "Hf", "Hf", "Hf", "Hf", "Hf", "Hf", "Hf", "Ga", "Ga", "Ga", "Ga", "Ga", "Ga", "Hf", "Hf", "Hf", "Hf", "Hf", "Hf", "Hf", "Hf", "Hf", "Hf", "Hf", "Hf", "Ga", "Ga", "Ga", "Ga", "Ga", "Ga", "Hf", "Hf", "Hf", "Hf", "Hf", "Hf"], "cartesian_positions_angstrom": [[-2.596, 7.196, -16.225], [-1.275, 0.524, -16.214], [1.122, 3.431, -16.221], [-4.267, 2.04, -16.21], [-5.574, 8.804, -16.188], [-7.915, 5.945, -16.188], [-6.095, 4.0, -15.288], [-0.761, 5.302, -15.204], [-7.419, 10.664, -15.183], [-3.449, 4.653, -15.168], [-8.71, 3.343, -15.144], [1.954, 5.977, -15.107], [-10.648, 5.199, -14.35], [-1.558, 2.732, -14.306], [-2.845, 9.336, -14.257], [-5.294, 6.678, -14.239], [-0.008, 7.888, -14.131], [-8.188, 8.062, -14.06], [0.802, 4.356, -13.105], [-4.614, 3.199, -13.1], [-7.557, 4.865, -13.048], [3.028, 7.62, -13.051], [-2.378, 6.025, -12.928], [-5.746, 9.976, -12.893], [-2.829, 1.48, -12.191], [-9.509, 6.442, -12.181], [-4.095, 8.01, -12.074], [-0.022, 1.959, -12.059], [-7.046, 2.631, -11.748], [-5.063, 5.432, -11.728], [-8.104, 9.598, -11.63], [0.151, 6.337, -11.586], [-1.46, 8.434, -11.314], [-2.292, 5.831, -10.154], [-5.877, 10.014, -10.128], [2.104, 5.958, -9.945], [-9.062, 5.998, -9.786], [-6.548, 6.019, -9.754], [-2.936, 1.901, -9.75], [-5.527, 2.288, -9.469], [-9.971, 4.007, -8.638], [-2.072, 3.937, -8.604], [-6.022, 8.094, -8.558], [-2.048, 7.915, -8.563], [-9.972, 7.96, -8.573], [2.001, 7.981, -8.566], [-6.032, 4.185, -8.217], [-11.987, 4.055, -7.173], [0.007, 3.942, -7.179], [-4.057, 8.014, -7.127], [-0.003, 7.913, -7.113], [-8.004, 8.096, -7.09], [-8.131, 3.98, -7.005], [-3.939, 4.05, -6.987], [0.0, 1.998, -5.698], [-0.008, 5.936, -5.697], [-8.034, 6.05, -5.676], [-8.013, 10.085, -5.69], [-4.004, 1.954, -5.697], [-3.989, 6.055, -5.639], [-4.018, 9.989, -5.655], [-6.015, 10.024, -4.253], [-10.024, 6.015, -4.253], [-6.015, 2.005, -4.253], [-6.015, 6.015, -4.253], [2.005, 6.015, -4.253], [-2.005, 2.005, -4.253], [-2.005, 6.015, -4.253], [-10.024, 4.01, -2.835], [2.005, 4.01, -2.835], [-6.015, 4.01, -2.835], [-6.015, 8.019, -2.835], [2.005, 8.019, -2.835], [-2.005, 4.01, -2.835], [-2.005, 8.019, -2.835], [-4.01, 8.019, -1.418], [-8.019, 4.01, -1.418], [0.0, 8.019, -1.418], [-4.01, 4.01, -1.418], [-8.019, 8.019, -1.418], [0.0, 0.0, -1.418], [0.0, 4.01, -1.418], [-4.01, 10.024, 0.0], [-8.019, 6.015, 0.0], [-4.01, 2.005, 0.0], [-4.01, 6.015, 0.0], [-8.019, 10.024, 0.0], [0.0, 2.005, 0.0], [0.0, 6.015, 0.0], [-2.005, 6.015, 1.418], [-6.015, 2.005, 1.418], [2.005, 6.015, 1.418], [-2.005, 2.005, 1.418], [-6.015, 6.015, 1.418], [-6.015, 10.024, 1.418], [-10.024, 6.015, 1.418], [-2.005, 8.019, 2.835], [-6.015, 4.01, 2.835], [2.005, 8.019, 2.835], [-2.005, 4.01, 2.835], [-6.015, 8.019, 2.835], [-10.024, 4.01, 2.835], [2.005, 4.01, 2.835], [0.0, 4.01, 4.253], [0.0, 8.019, 4.253], [-8.019, 8.019, 4.253], [0.0, 0.0, 4.253], [-4.01, 4.01, 4.253], [-4.01, 8.019, 4.253], [-8.019, 4.01, 4.253], [0.051, 6.034, 5.672], [-3.977, 1.996, 5.645], [-8.023, 10.03, 5.699], [0.008, 2.027, 5.696], [-4.02, 6.026, 5.691], [-4.008, 9.977, 5.711], [-8.069, 6.008, 5.665], [-1.962, 6.122, 7.025], [-1.943, 9.888, 7.054], [-6.08, 6.037, 7.05], [-1.997, 1.971, 7.097], [-6.032, 9.935, 7.133], [-10.036, 6.071, 7.144], [2.026, 6.175, 7.168], [-6.072, 3.894, 8.363], [-1.95, 4.162, 8.453], [-9.973, 3.977, 8.487], [-9.884, 8.123, 8.581], [-6.154, 7.9, 8.61], [1.621, 8.164, 8.64], [-1.838, 7.964, 8.719], [-0.208, 0.179, 9.532], [-4.09, 3.925, 9.749], [-4.045, 7.634, 9.826], [0.138, 4.148, 9.927], [-8.055, 7.894, 10.324], [-6.796, 2.74, 10.375], [-2.089, 5.767, 10.881], [-9.934, 3.834, 11.127], [0.697, 2.026, 11.361], [-4.81, 9.528, 11.374], [-1.364, 8.484, 11.472], [0.472, 6.358, 11.678], [-4.678, 5.464, 11.764], [-2.751, 3.096, 11.742], [-8.424, 11.014, 11.836], [-7.548, 4.586, 12.021], [1.592, 8.709, 12.66], [-5.388, 2.864, 12.739], [-9.098, 6.575, 12.744], [-0.305, 3.981, 12.782], [-6.972, 9.089, 12.825], [-3.773, 7.651, 12.867], [2.115, 5.706, 13.881], [-11.46, 4.542, 13.924], [-0.94, 7.097, 13.959], [-6.203, 5.907, 14.01], [-8.593, 3.022, 14.002], [-3.141, 4.593, 13.999], [-2.612, 9.227, 14.872], [-1.37, 2.405, 14.863], [-3.989, 1.761, 14.927], [1.318, 3.143, 14.958], [-8.058, 7.808, 14.989], [-5.363, 8.469, 15.027], [1.853, 7.87, 15.877], [-5.846, 3.716, 15.948], [-7.195, 10.395, 15.948], [-8.883, 5.225, 15.968], [-0.536, 5.01, 15.957], [-3.47, 6.65, 16.006], [-1.159, 8.431, 17.223], [0.146, 1.699, 17.194], [-6.539, 7.05, 17.244], [-2.837, 3.2, 17.2], [-9.545, 8.568, 17.233], [-4.157, 9.916, 17.218], [-4.658, 5.142, 18.164], [0.659, 6.49, 18.149], [-10.041, 3.788, 18.17], [-7.35, 4.469, 18.247], [-1.99, 5.822, 18.261], [3.328, 7.136, 18.223], [-5.491, 2.563, 19.2], [-0.172, 3.886, 19.16], [-6.845, 9.226, 19.222], [-3.842, 7.744, 19.207], [-2.515, 1.045, 19.18], [-9.219, 6.38, 19.201]]}, "structure_relaxed_in_r2scan": {"lattice_angstrom": [[4.01, 8.019, 0.0], [-12.029, 4.01, 0.0], [4.792, -1.494, 36.61]], "species": ["Hf", "Hf", "Hf", "Hf", "Hf", "Hf", "Ga", "Ga", "Ga", "Ga", "Ga", "Ga", "Hf", "Hf", "Hf", "Hf", "Hf", "Hf", "Hf", "Hf", "Hf", "Hf", "Hf", "Hf", "As", "As", "As", "As", "As", "As", "As", "As", "Hf", "Ga", "Ga", "Ga", "Ga", "Ga", "Ga", "Ga", "As", "As", "As", "As", "As", "As", "As", "Ga", "Ga", "Ga", "Ga", "Ga", "Ga", "Ga", "As", "As", "As", "As", "As", "As", "As", "Ga", "Ga", "Ga", "Ga", "Ga", "Ga", "Ga", "As", "As", "As", "As", "As", "As", "As", "Ga", "Ga", "Ga", "Ga", "Ga", "Ga", "Ga", "As", "As", "As", "As", "As", "As", "As", "Ga", "Ga", "Ga", "Ga", "Ga", "Ga", "Ga", "As", "As", "As", "As", "As", "As", "As", "Ga", "Ga", "Ga", "Ga", "Ga", "Ga", "Ga", "As", "As", "As", "As", "As", "As", "As", "Ga", "Ga", "Ga", "Ga", "Ga", "Ga", "Ga", "As", "As", "As", "As", "As", "As", "As", "Ga", "Ga", "Ga", "Ga", "Ga", "Ga", "Hf", "Hf", "As", "As", "Ga", "As", "As", "As", "As", "As", "Hf", "Hf", "Hf", "Hf", "Hf", "Hf", "Hf", "Hf", "Hf", "Hf", "Hf", "Hf", "Ga", "Ga", "Ga", "Ga", "Ga", "Ga", "Hf", "Hf", "Hf", "Hf", "Hf", "Hf", "Hf", "Hf", "Hf", "Hf", "Hf", "Hf", "Ga", "Ga", "Ga", "Ga", "Ga", "Ga", "Hf", "Hf", "Hf", "Hf", "Hf", "Hf"], "cartesian_positions_angstrom": [[-2.644, 7.164, -16.183], [-1.345, 0.498, -16.17], [1.083, 3.43, -16.174], [-4.313, 2.03, -16.169], [-5.624, 8.796, -16.153], [-7.959, 5.918, -16.151], [-6.127, 3.977, -15.266], [-0.786, 5.296, -15.154], [-7.476, 10.67, -15.133], [-3.496, 4.628, -15.127], [-8.769, 3.337, -15.133], [1.899, 5.963, -15.08], [-10.71, 5.207, -14.294], [-1.571, 2.719, -14.276], [-2.918, 9.313, -14.248], [-5.294, 6.663, -14.24], [-0.041, 7.91, -14.095], [-8.223, 8.044, -14.062], [0.797, 4.319, -13.049], [-4.658, 3.121, -13.064], [-7.592, 4.855, -13.059], [2.949, 7.573, -12.996], [-2.397, 5.977, -12.911], [-5.801, 9.975, -12.927], [-2.817, 1.501, -12.154], [-9.456, 6.456, -12.19], [-4.165, 7.98, -12.047], [-0.099, 1.936, -12.026], [-7.16, 2.609, -11.778], [-5.122, 5.393, -11.759], [-8.108, 9.546, -11.614], [0.157, 6.399, -11.613], [-1.62, 8.394, -11.302], [-2.225, 5.889, -10.085], [-5.882, 10.005, -10.13], [2.099, 5.987, -9.972], [-9.073, 6.023, -9.8], [-6.556, 6.006, -9.766], [-2.922, 1.901, -9.728], [-5.465, 2.296, -9.5], [-9.97, 4.012, -8.64], [-2.054, 3.955, -8.592], [-6.006, 8.084, -8.561], [-2.014, 7.951, -8.52], [-9.98, 7.989, -8.565], [2.019, 7.982, -8.525], [-6.02, 4.177, -8.22], [-11.966, 4.056, -7.162], [0.019, 3.955, -7.168], [-4.046, 8.022, -7.123], [0.023, 7.916, -7.086], [-8.001, 8.104, -7.094], [-8.119, 3.974, -7.015], [-3.936, 4.067, -6.983], [0.002, 2.003, -5.69], [-0.007, 5.938, -5.678], [-8.034, 6.05, -5.678], [-8.008, 10.088, -5.68], [-3.998, 1.968, -5.688], [-3.991, 6.069, -5.629], [-4.016, 9.99, -5.648], [-6.015, 10.024, -4.253], [-10.024, 6.015, -4.253], [-6.015, 2.005, -4.253], [-6.015, 6.015, -4.253], [2.005, 6.015, -4.253], [-2.005, 2.005, -4.253], [-2.005, 6.015, -4.253], [-10.024, 4.01, -2.835], [2.005, 4.01, -2.835], [-6.015, 4.01, -2.835], [-6.015, 8.019, -2.835], [2.005, 8.019, -2.835], [-2.005, 4.01, -2.835], [-2.005, 8.019, -2.835], [-4.01, 8.019, -1.418], [-8.019, 4.01, -1.418], [0.0, 8.019, -1.418], [-4.01, 4.01, -1.418], [-8.019, 8.019, -1.418], [0.0, 0.0, -1.418], [0.0, 4.01, -1.418], [-4.01, 10.024, 0.0], [-8.019, 6.015, 0.0], [-4.01, 2.005, 0.0], [-4.01, 6.015, 0.0], [-8.019, 10.024, 0.0], [0.0, 2.005, 0.0], [0.0, 6.015, 0.0], [-2.005, 6.015, 1.418], [-6.015, 2.005, 1.418], [2.005, 6.015, 1.418], [-2.005, 2.005, 1.418], [-6.015, 6.015, 1.418], [-6.015, 10.024, 1.418], [-10.024, 6.015, 1.418], [-2.005, 8.019, 2.835], [-6.015, 4.01, 2.835], [2.005, 8.019, 2.835], [-2.005, 4.01, 2.835], [-6.015, 8.019, 2.835], [-10.024, 4.01, 2.835], [2.005, 4.01, 2.835], [0.0, 4.01, 4.253], [0.0, 8.019, 4.253], [-8.019, 8.019, 4.253], [0.0, 0.0, 4.253], [-4.01, 4.01, 4.253], [-4.01, 8.019, 4.253], [-8.019, 4.01, 4.253], [0.065, 6.037, 5.649], [-3.989, 1.995, 5.628], [-8.019, 10.023, 5.692], [0.012, 2.021, 5.675], [-4.024, 6.027, 5.683], [-4.004, 9.98, 5.705], [-8.066, 6.009, 5.664], [-1.948, 6.132, 7.008], [-1.941, 9.884, 7.058], [-6.076, 6.022, 7.062], [-2.006, 1.922, 7.054], [-6.026, 9.92, 7.132], [-10.044, 6.073, 7.14], [2.026, 6.147, 7.164], [-6.039, 3.887, 8.377], [-1.883, 4.113, 8.325], [-9.986, 3.973, 8.461], [-9.915, 8.103, 8.582], [-6.162, 7.897, 8.623], [1.62, 8.138, 8.613], [-1.904, 7.955, 8.717], [-0.217, 0.193, 9.538], [-4.0, 4.095, 9.632], [-4.076, 7.614, 9.87], [0.082, 4.117, 9.908], [-8.084, 7.844, 10.353], [-6.826, 2.776, 10.418], [-2.084, 5.745, 10.879], [-9.921, 3.841, 11.101], [0.707, 2.024, 11.371], [-4.821, 9.555, 11.436], [-1.283, 8.449, 11.429], [0.484, 6.33, 11.661], [-4.679, 5.471, 11.806], [-2.797, 3.121, 11.667], [-8.441, 11.071, 11.847], [-7.564, 4.568, 12.072], [1.594, 8.808, 12.715], [-5.437, 2.812, 12.781], [-9.113, 6.555, 12.766], [-0.359, 3.939, 12.77], [-6.973, 9.179, 12.88], [-3.747, 7.666, 12.859], [2.089, 5.712, 13.864], [-11.469, 4.558, 13.937], [-0.891, 7.131, 13.926], [-6.188, 5.893, 14.024], [-8.588, 3.021, 14.034], [-3.152, 4.551, 14.001], [-2.612, 9.203, 14.894], [-1.371, 2.426, 14.888], [-3.986, 1.773, 14.948], [1.308, 3.151, 14.959], [-8.049, 7.817, 14.975], [-5.365, 8.464, 15.042], [1.854, 7.882, 15.902], [-5.845, 3.696, 15.979], [-7.183, 10.406, 15.94], [-8.864, 5.252, 15.97], [-0.542, 5.015, 15.954], [-3.465, 6.645, 15.974], [-1.181, 8.431, 17.226], [0.119, 1.704, 17.189], [-6.561, 7.056, 17.251], [-2.812, 3.208, 17.214], [-9.534, 8.583, 17.216], [-4.14, 9.904, 17.237], [-4.656, 5.158, 18.156], [0.653, 6.491, 18.147], [-10.041, 3.802, 18.156], [-7.362, 4.475, 18.25], [-1.992, 5.826, 18.25], [3.324, 7.136, 18.215], [-5.485, 2.574, 19.182], [-0.135, 3.889, 19.138], [-6.82, 9.235, 19.2], [-3.85, 7.739, 19.207], [-2.539, 1.045, 19.16], [-9.23, 6.394, 19.186]]}}], "notes_on_the_results": {"notes": ["in 1 of its 2 cells the two crystals have mixed, so the interface isn't abrupt: the barrier there is that of the mixed layer found, and not of the contact's own crystal and face, and the interface energy includes the heat of that reaction, as far as this thin cell and short search let it go", "the search could add or remove atoms at the chemical potentials given, as if from a reservoir, and the interface energy includes what that gained; had the two crystals been their only source, with pure elements left over, the same cells would give 0.60 J/m², or less if those elements reacted in turn", "the calculated gap is 0.2 to 0.4 eV narrower than the measured one"]}, "run_times": ["structure search with the learned potential PET-MAD, 3 runs (142 to 189 atoms): 843 to 976 s each on 16 vCPUs (AMD EPYC).", "r²SCAN relaxation in our DFT code (147 atoms): 1,556 s on 16 vCPUs (Intel Xeon).", "r²SCAN single point in our DFT code (147 atoms): 945 s on 60 vCPUs (Intel Xeon).", "r²SCAN relaxation in our DFT code (189 atoms): 453 s on 60 vCPUs (Intel Xeon).", "r²SCAN single point in our DFT code (189 atoms): 180 s on 60 vCPUs (AMD EPYC)."]}